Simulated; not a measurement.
{"formula": "IrSbAs", "space_group": "P2_1/c", "property": "point defect", "of": {"defect": "P on As's site"}, "method": {"name": "r²SCAN supercell at one k-point, searched from several starting structures in PBEsol, corrected for its size, and set against HSE06's band edges", "program": "VASP 6.6.1, with our DFT code for the band edges and the permittivity, and pydefect 0.10.1 for the correction"}, "notes": ["Charges from +2 to −2 were calculated, in a supercell of 48 atoms whose images lie 9.5 Å apart. There, at one mean-value k-point, away from Γ, VASP relaxed 15 defect structures with PBEsol, and then, with r²SCAN, the best at each charge that the defect held. A relaxation stops, often at its first step in the second functional, once it is predicted to gain under 4 meV more in the first or 8 meV in the second, and that gain is counted. One that runs out of steps may have up to 50 meV left. The size correction (after Kumagai and Oba) uses a static permittivity of 26 to 28 by axis.", "An electron that might trap itself beside it wasn't sought. Only the nearest neighbours are listed, so longer bonds may be left out."], "caution": "The crystal's structure or ground state is in some doubt; see the notes after the results.", "values": {"host_band_gap_eV": 1.27, "stable_charges": [0], "transition_levels": [], "formation_energy_with_fermi_level_at_valence_band_top_eV": {"0": 0.11}, "formation_energy_with_fermi_level_in_mid_gap_eV": 0.11, "growth_for_these_energies": {"favours_the_defect": "most", "chemical_potentials_from_elements_at_0_K_eV": {"P": -0.84, "As": -0.49}, "in_equilibrium_with": ["solid IrSbP from Alexandria"]}}, "structure": {"cell": {"a": 6.383, "b": 6.344, "c": 6.442, "beta": 113.64}, "sites": [["Ir", "4e", 0.2153, 0.008, 0.204], ["Sb", "4e", 0.3459, 0.6276, 0.1301], ["As", "4e", 0.1524, 0.136, 0.8226]], "relaxed_in": "r²SCAN", "starting_structure": "a calculated one from the Alexandria database"}, "ground_state": {"method": "r²SCAN", "program": "our DFT code", "energy_above_hull_meV_per_atom": 0, "magnetic_order": "none"}, "notes_on_the_results": {"notes": ["Aligned by the mean electrostatic potential, HSE06's valence-band top lies 0.18 eV below r²SCAN's, and its conduction-band bottom 0.14 eV above r²SCAN's, whose gap is 0.95 eV with the supercell's settings. These values leave out spin–orbit coupling, which narrows the ground state's gap by 0.05 eV. Unless it is said below, a deep level stays put while those edges move, so its depth changes by that edge's shift.", "The defect is neutral at every Fermi level, with no level in the gap.", "At a charge of 0, it has 3 Ir at 2.38 Å and 1 Sb at 2.62 Å, where As had 3 Ir at 2.46 Å and 1 Sb at 2.66 Å.", "The remaining notes are on the crystal's structure and ground state.", "Without spin–orbit coupling, a narrow gap in r²SCAN of a compound of Sb, Te, Hg or Tl can be too wide as well as too narrow."], "on_the_method": {"known_error": "This sort of defect wasn't checked systematically, but donors' levels deeper than 0.1 eV were 0.4 eV from measured ones on average, and anion vacancies' 0.6 eV; formation energies were 0.5 eV off for Schottky and Frenkel pairs, nearly all in halides, and a like calculation of neutral oxygen vacancies was 0.8 eV off."}}, "run_times": {"this_property": ["Our DFT code, r²SCAN single point (12 atoms, 40 k-points): 13 s on 4 vCPUs (AMD EPYC).", "Our DFT code, HSE06 single point with band energies (12 atoms, 72 k-points, bands at 5 k-points): 4.0 min on 16 vCPUs (AMD EPYC).", "Our DFT code, r²SCAN single point with band energies (12 atoms, 80 k-points, bands at 4 k-points): 13 s on 4 vCPUs (AMD EPYC).", "Our DFT code, r²SCAN DFPT Γ-point phonons, permittivity and Born charges with their ground state (12 atoms, 96 k-points, 490-point k-mesh for the density and further k-points of its own for the field's response): 3.8 min on 16 vCPUs (AMD EPYC).", "pydefect, finite-size charge corrections, 12 runs: 2 to 3 s each on 4 vCPUs (AMD EPYC), summing to 25 s.", "Its runs, timed or not, include those on the perfect crystal, and any on an element, but not those behind its hull of competing phases."]}}